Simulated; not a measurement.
{"formula": "AgBSe2", "space_group": "P2_1", "property": "orbital make-up of the electronic states", "method": {"name": "r²SCAN, with Löwdin's projections of the states", "program": "our DFT code", "known_error": "In our tests on 61 crystals, our DFT code and VASP agreed within 0.05 eV on a centre and 1 point on a share nine times in ten, but another choice of orbitals often changes a share by 10 to 60% of itself, and typically moves a centre by 0.1 eV, or by 0.3 for an early metal's d and 0.7 for a metal's p."}, "notes": ["Our DFT code projects the states on free atoms' orbitals, made orthogonal by Löwdin's method, and our own script averages over energy, so counts and shares are approximate.", "A shell's centre is the mean energy of the middle 80% of its filled states, over all its element's atoms, and its marks are the means around their 10% and 90% points. Its count includes its share of the bonds, so a formally empty shell has one too.", "Energies are from the valence-band top, and states are counted down to −12 eV, or −17 for B 2p and Se 4p. A shell may have gaps between its marks, so its centre is a mean and needn't be a level. Weight in a distant band can pull a mark far out, and the centre too.", "The shares of the highest filled and the lowest empty state are means over any states that are degenerate with them. Those within 0.3 eV can differ, since a flatter band nearby can outweigh that state.", "The rest of the states lies in shells that aren't named, such as most elements' outer s, or in no orbital, as between the atoms. Most metals' empty p shells aren't projected on, so their neighbours' counts and shares take in part of that weight.", "These states are calculated without spin–orbit coupling, which would split Se 4p.", "The remaining notes are on the crystal's structure and ground state.", "r²SCAN puts Cu's and Ag's filled d levels too high, so such a compound's gap is typically 0.6 to 1.1 eV too narrow, and can close."], "caution": "The crystal's structure or ground state is in some doubt; see the notes after the results.", "structure": {"cell": {"a": 4.465, "b": 5.933, "c": 6.9, "beta": 97.69}, "sites": [["Ag", "2a", 0.0804, 0, 0.4736], ["B", "2a", 0.1028, 0.5168, 0.1059], ["Se", "2a", 0.1504, 0.1806, 0.1015], ["Se", "2a", 0.3415, 0.6429, 0.3357]], "relaxed_in": "r²SCAN", "starting_structure": "a calculated one from the Alexandria database"}, "values": {"filled_shells": {"Ag 4d": {"electrons_per_atom": 9.8, "centre_eV": -3.77, "lower_mark_eV": -4.9, "upper_mark_eV": -2.3}, "B 2p": {"electrons_per_atom": 2.3, "centre_eV": null, "lower_mark_eV": null, "upper_mark_eV": -2.2}, "Se 4p": {"electrons_per_atom": 4.4, "centre_eV": -3.47, "lower_mark_eV": -6.8, "upper_mark_eV": -1.0}}, "shares_within_0.3_eV_of_the_valence_band_top_percent": {"Se 4p": 72, "Ag 4d": 20, "B 2p": 3, "the rest": 5}, "shares_within_0.3_eV_of_the_conduction_band_bottom_percent": {"B 2p": 68, "Se 4p": 15, "Ag 4d": 2, "the rest": 16}, "shares_of_the_highest_filled_state_percent": {"Se 4p": 76, "Ag 4d": 16, "B 2p": 3, "the rest": 5}, "shares_of_the_lowest_empty_state_percent": {"B 2p": 70, "Se 4p": 11, "Ag 4d": 2, "the rest": 17}}, "ground_state": {"method": "r²SCAN", "program": "our DFT code", "energy_above_hull_meV_per_atom": 87, "magnetic_order": "none"}, "notes_on_the_results": {"notes": ["Part of B 2p lies far down, among the s bands, which pull its lower mark down to −13.9 eV, and can pull its centre too, which comes out at −6.20 eV, so neither is given as a value.", "The remaining notes are on the crystal's structure and ground state.", "Another structure of this formula, one built by analogy with a form of CuBSe₂, in space group I-42d, lies 34 meV per atom below the crystal."]}, "run_times": {"this_property": ["Our DFT code, r²SCAN single point with density of states (8 atoms, 120 k-points, 1,040-point k-mesh for the density of states): 61 s on 16 vCPUs (Intel Xeon)."]}}